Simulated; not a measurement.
{"material": "Hf0.5Zr0.5O2 with Sr on 9.38% of the cation sites and compensating vacancies on 4.69% of the O sites, stress-free", "series": ["Hf0.5Zr0.5O2 with n Sr on cation sites and n anion vacancies, in a cell of 32 formula units, stress-free: the number n changes", "Fluorite oxides with 3 Sr on cation sites and 3 anion vacancies, in a cell of 32 formula units, stress-free: the host changes", "Hf0.5Zr0.5O2 with 3 X on cation sites and 3 anion vacancies, in a cell of 32 formula units, stress-free: the element X changes"], "method": "Plane-wave PAW DFT in our DFT code, with static nuclei, in a neutral periodic cell of 32 formula units, Zr15Hf14Sr3O61. Structures were searched with the learned potential PET-MAD, which also proposed the steps, and relaxed on r²SCAN+rVV10's forces at the k-point (¼, ¼, ¼). Values in r²SCAN, PBEsol and LDA are each relaxed again in that functional, on its own lattice, and HSE06's are single points on the r²SCAN+rVV10 structures. Energies, gaps and charges are taken on four k-points that include Γ, after a search for lower electronic states, which also tries spin in the main method, and in the others if the gap is narrow. A gap is between the last filled and the first empty level there, a defect's included. The smooth cutoff is centred at 570 eV, or 510 eV in HSE06. The cell's edges are free and its angles held, but for the monoclinic phase's own. The polar phase's long axis is a, its polar and spacer layers alternate along b, and its polar axis is c. Space groups are those of the pure oxides. Each phase was tested for a plateau by relaxing its atoms further, towards 0.001 eV/Å, and then its cell if they moved, and any fall of over 0.5 meV per formula unit was kept. The cations are in one fixed quasi-random arrangement. VASP 6.6.1 repeated the r²SCAN+rVV10 points at (¼, ¼, ¼) and 600 eV. Coordinations are Hoppe's effective ones, with their weighted bond lengths. PET-MAD tried each compensating vacancy or guest anion on each site in turn, separately in each stress-free phase. With several such vacancies that reaches only a few of their arrangements, so a phase's lowest one may lie several to tens of meV per formula unit under the one that is given. The search for the tetragonal phase leans against forms in which Hf and Zr lose their eighth bond, and of two searches for a sevenfold phase, one that keeps it whole is preferred to one that half collapses. Two cells' levels are lined up by the mean electrostatic potential at their O atoms. There is no vibrational, surface or interface energy.", "known_errors": ["The checks against measurements give mean differences, for r²SCAN+rVV10 unless another method is named. Our marks were set beforehand. A value's is in brackets, and changes between compositions or stresses have to be within 50% of their size, with 80% going the right way.", "The polar phase's lattice constants, against measured ones of HfO2 with Ce, Y or Zr and of ZrO2: 0.6% off on 16 values (mark 1%). This met our marks.", "The HSE06 gap, against a film of Hf0.5Zr0.5O2: 6% too high on 1 value (mark 10%). This met our marks.", "The tetragonal phase's energy over the monoclinic's at 0 K, against the heats of that change in hot HfO2 and ZrO2: 28% too high on 2 values (mark 30%); the change is 98% off. This missed our marks.", "Whether the dopants with which one lab found a high remanent polarisation (Y, La, Sr, Ba, Nd, Sm and Er) favour polar over monoclinic HfO2, at 6.25%, more than those with a low one (Al, Ga, In, Mg, Co and Ni): 42 of 42 pairs go the right way. This met our marks. The order within either group wasn't tested.", "Which way HfO2's phases move with more Y, Sr, Ba, Mg or Ce, against experiment: 5 of 6 go the right way. This met our marks. The wrong one is Mg's.", "Other dopants weren't checked, nor the effects of vacancies or strain.", "VASP's r²SCAN+rVV10 differs by 6% on 23 energies (of 36 meV per formula unit on average).", "In undoped crystals, on 33 energies (of 47 meV per formula unit on average), the differences from the RPA are 6% for r²SCAN+rVV10, 33% for r²SCAN, 13% for PBEsol, 35% for LDA and 50% for HSE06.", "A doped cell's stress-free phases are searched twice, the second time harder. So a lower form may remain.", "Another quasi-random arrangement of the dopants changed 84 energies between phases by 24% on average, and 28 meV per formula unit at most."], "doubts": ["Some of these results are doubtful; see the notes after them."], "energy_over_the_polar_phase_meV_per_formula_unit": {"monoclinic (P2₁/c)": {"r²SCAN+rVV10": -16.4, "r²SCAN": -27.3, "PBEsol": -28.1, "LDA": -18.8, "HSE06": -35.3, "r²SCAN+rVV10 in VASP": -17.4, "methods_agree_on_the_sign": "yes"}, "antipolar orthorhombic (Pbca)": {"r²SCAN+rVV10": -29.4, "r²SCAN": -26.9, "PBEsol": -25.7, "LDA": -27.3, "HSE06": -24.2, "r²SCAN+rVV10 in VASP": -29.7, "methods_agree_on_the_sign": "yes"}, "tetragonal (P4₂/nmc)": {"r²SCAN+rVV10": -46.3, "r²SCAN": -39.8, "PBEsol": -43.8, "LDA": -61.8, "HSE06": -40.9, "r²SCAN+rVV10 in VASP": -48.5, "methods_agree_on_the_sign": "yes"}}, "lowest_of_these": {"r²SCAN+rVV10": "tetragonal", "r²SCAN": "tetragonal", "PBEsol": "tetragonal", "LDA": "tetragonal", "HSE06": "tetragonal", "r²SCAN+rVV10 in VASP": "tetragonal"}, "r²SCAN+rVV10_over_the_polar_phase_in_two_other_quasi_random_arrangements_searched_once_meV_per_formula_unit": [{"monoclinic": -51.9, "antipolar": -57.2, "tetragonal": -98.8}, {"monoclinic": 6.4, "antipolar": -11.9, "tetragonal": -70.8}], "changes": {"from": "Hf0.5Zr0.5O2, stress-free", "the monoclinic (P2₁/c) phase's energy over the polar phase's, in meV per formula unit": {"r²SCAN+rVV10": 22.5, "r²SCAN": 28.4, "PBEsol": 28.3, "LDA": 25.4, "HSE06": 30.3, "methods_agree_on_the_sign": "yes"}, "the antipolar orthorhombic (Pbca) phase's energy over the polar phase's, in meV per formula unit": {"r²SCAN+rVV10": -12.6, "r²SCAN": -13.9, "PBEsol": -11.7, "LDA": -11.4, "HSE06": -13.7, "methods_agree_on_the_sign": "yes"}, "the tetragonal (P4₂/nmc) phase's energy over the polar phase's, in meV per formula unit": {"r²SCAN+rVV10": -100.2, "r²SCAN": -96.2, "PBEsol": -94.3, "LDA": -101.0, "HSE06": -95.1, "methods_agree_on_the_sign": "yes"}, "the polar phase's gap, in eV": {"r²SCAN+rVV10": -0.51, "r²SCAN": -0.49, "PBEsol": -0.45, "LDA": -0.47, "HSE06": -0.55, "methods_agree_on_the_sign": "yes"}, "the polar phase's last filled and first empty levels, in eV": {"HSE06": [0.04, -0.51]}}, "phases": {"polar orthorhombic (Pca2₁)": {"search": "PET-MAD relaxed 475 starts, of which 131 kept this phase, and r²SCAN+rVV10 refined 6.", "r²SCAN+rVV10": {"a_b_c_A": [5.269, 5.092, 5.147], "volume_per_cation_site_A3": 34.53, "by_element": {"Sr": {"coordination": 6.7, "bond_A": 2.468, "bader_charge_e": 1.6}, "Hf": {"coordination": 6.3, "bond_A": 2.116, "bader_charge_e": 2.71}, "Zr": {"coordination": 6.3, "bond_A": 2.135, "bader_charge_e": 2.67}, "O": {"coordination": 3.2, "bond_A": 2.134, "bader_charge_e": -1.36}}, "mean_anion_shifts_from_fluorite_A": {"tetragonal_along_a": 0.316, "polar_along_c": 0.231, "antipolar_along_c": 0.247}, "rms_shift_from_the_pure_phase_A": 0.24}, "r²SCAN": {"a_b_c_A": [5.287, 5.105, 5.161]}, "PBEsol": {"a_b_c_A": [5.26, 5.086, 5.14]}, "LDA": {"a_b_c_A": [5.209, 5.047, 5.099]}, "gap_eV": {"r²SCAN+rVV10": 4.07, "r²SCAN": 4.09, "PBEsol": 3.58, "LDA": 3.58, "HSE06": 5.17}, "lowest_sites_found": [{"what": "anion vacancy", "bonded_sites": ["Hf", "Sr", "Zr"], "nearest_dopant_A": 2.0, "nearest_vacancy_A": 5.4}, {"what": "anion vacancy", "bonded_sites": ["Hf", "Sr", "Zr", "Zr"], "nearest_dopant_A": 2.2, "nearest_vacancy_A": 3.2}, {"what": "anion vacancy", "bonded_sites": ["Hf", "Hf", "Zr"], "nearest_dopant_A": 3.6, "nearest_vacancy_A": 3.2}]}, "monoclinic (P2₁/c)": {"search": "PET-MAD relaxed 251 starts, of which 213 kept this phase, and r²SCAN+rVV10 refined 15.", "r²SCAN+rVV10": {"a_b_c_A": [5.304, 5.155, 5.209], "angles_deg": [90.0, 90.0, 97.6], "volume_per_cation_site_A3": 35.29, "by_element": {"Sr": {"coordination": 6.3, "bond_A": 2.442, "bader_charge_e": 1.59}, "Hf": {"coordination": 6.4, "bond_A": 2.113, "bader_charge_e": 2.71}, "Zr": {"coordination": 6.4, "bond_A": 2.135, "bader_charge_e": 2.67}, "O": {"coordination": 3.2, "bond_A": 2.133, "bader_charge_e": -1.36}}}, "r²SCAN": {"a_b_c_A": [5.333, 5.176, 5.219], "angles_deg": [90.0, 90.0, 98.0]}, "PBEsol": {"a_b_c_A": [5.308, 5.157, 5.206], "angles_deg": [90.0, 90.0, 98.3]}, "LDA": {"a_b_c_A": [5.253, 5.113, 5.166], "angles_deg": [90.0, 90.0, 98.1]}, "gap_eV": {"r²SCAN+rVV10": 3.94, "r²SCAN": 3.96, "PBEsol": 3.47, "LDA": 3.43, "HSE06": 5.03}, "last_filled_and_first_empty_levels'_shifts_from_the_polar_phase_eV": {"HSE06": [-0.04, -0.17]}, "lowest_sites_found": [{"what": "anion vacancy", "bonded_sites": ["Hf", "Sr", "Zr"], "nearest_dopant_A": 2.1, "nearest_vacancy_A": 4.8}, {"what": "anion vacancy", "bonded_sites": ["Hf", "Sr", "Zr"], "nearest_dopant_A": 2.0, "nearest_vacancy_A": 4.8}, {"what": "anion vacancy", "bonded_sites": ["Hf", "Hf", "Zr"], "nearest_dopant_A": 3.6, "nearest_vacancy_A": 5.1}]}, "antipolar orthorhombic (Pbca)": {"search": "PET-MAD relaxed 355 starts, of which 236 kept this phase, and r²SCAN+rVV10 refined 2.", "r²SCAN+rVV10": {"a_b_c_A": [5.279, 5.047, 5.154], "volume_per_cation_site_A3": 34.33, "by_element": {"Sr": {"coordination": 6.5, "bond_A": 2.471, "bader_charge_e": 1.6}, "Hf": {"coordination": 6.4, "bond_A": 2.112, "bader_charge_e": 2.71}, "Zr": {"coordination": 6.5, "bond_A": 2.141, "bader_charge_e": 2.68}, "O": {"coordination": 3.2, "bond_A": 2.132, "bader_charge_e": -1.36}}}, "r²SCAN": {"a_b_c_A": [5.289, 5.064, 5.169]}, "PBEsol": {"a_b_c_A": [5.27, 5.043, 5.147]}, "LDA": {"a_b_c_A": [5.228, 5.001, 5.103]}, "gap_eV": {"r²SCAN+rVV10": 4.4, "r²SCAN": 4.43, "PBEsol": 3.88, "LDA": 3.84, "HSE06": 5.5}, "last_filled_and_first_empty_levels'_shifts_from_the_polar_phase_eV": {"HSE06": [-0.14, 0.19]}, "lowest_sites_found": [{"what": "anion vacancy", "bonded_sites": ["Hf", "Sr", "Zr"], "nearest_dopant_A": 2.0, "nearest_vacancy_A": 5.2}, {"what": "anion vacancy", "bonded_sites": ["Hf", "Hf", "Zr"], "nearest_dopant_A": 3.5, "nearest_vacancy_A": 4.8}, {"what": "anion vacancy", "bonded_sites": ["Hf", "Hf", "Sr"], "nearest_dopant_A": 2.0, "nearest_vacancy_A": 4.8}]}, "tetragonal (P4₂/nmc)": {"search": "PET-MAD relaxed 371 starts, of which 241 kept this phase, and r²SCAN+rVV10 refined 15.", "r²SCAN+rVV10": {"a_b_c_A": [5.142, 5.132, 5.123], "volume_per_cation_site_A3": 33.8, "by_element": {"Sr": {"coordination": 7.2, "bond_A": 2.487, "bader_charge_e": 1.6}, "Hf": {"coordination": 6.7, "bond_A": 2.138, "bader_charge_e": 2.73}, "Zr": {"coordination": 6.8, "bond_A": 2.157, "bader_charge_e": 2.69}, "O": {"coordination": 3.4, "bond_A": 2.156, "bader_charge_e": -1.37}}, "rms_shift_from_the_pure_phase_A": 0.34, "share_of_Hf_and_Zr_with_eight_bonds_of_those_that_vacancies_allow": 0.66}, "r²SCAN": {"a_b_c_A": [5.154, 5.166, 5.138]}, "PBEsol": {"a_b_c_A": [5.135, 5.122, 5.114]}, "LDA": {"a_b_c_A": [5.09, 5.073, 5.072]}, "gap_eV": {"r²SCAN+rVV10": 4.3, "r²SCAN": 4.22, "PBEsol": 3.8, "LDA": 3.77, "HSE06": 5.45}, "last_filled_and_first_empty_levels'_shifts_from_the_polar_phase_eV": {"HSE06": [0.01, 0.28]}, "note": "It's nearer to the cubic phase than to the tetragonal one, and that shift is from the cubic one.", "lowest_sites_found": [{"what": "anion vacancy", "bonded_sites": ["Sr", "Zr", "Zr", "Zr"], "nearest_dopant_A": 2.2, "nearest_vacancy_A": 4.4}, {"what": "anion vacancy", "bonded_sites": ["Hf", "Hf", "Zr", "Zr"], "nearest_dopant_A": 4.3, "nearest_vacancy_A": 4.4}, {"what": "anion vacancy", "bonded_sites": ["Hf", "Hf", "Hf", "Zr"], "nearest_dopant_A": 4.3, "nearest_vacancy_A": 5.7}]}, "non-polar orthorhombic (Pbcn)": {"search": "PET-MAD relaxed 507 starts, of which 0 kept this phase, and r²SCAN+rVV10 refined 2.", "not_found": "In r²SCAN+rVV10 it relaxed to a structure nearer to the cubic phase. It ended 0.47 Å rms from the pure cubic phase, with 11 atoms over 0.7 Å from its sites, and 28% of the way to the antipolar phase. That end lies at -46.5 meV per formula unit from the polar phase."}}, "r²SCAN+rVV10_structure_of_the_polar_phase": {"cell_A": [[10.539, 0.0, 0.0], [0.0, 10.184, 0.0], [0.0, 0.0, 10.295]], "fractional_positions": {"Sr": "0.0113 0.9960 0.0072; 0.2467 0.5107 0.2613; 0.4911 0.5077 0.5066", "Hf": "0.0144 0.0134 0.4883; 0.9798 0.2353 0.7524; 0.0164 0.5056 0.5072; 0.9820 0.7421 0.2521; 0.2619 0.2405 0.4962; 0.2314 0.7603 0.5099; 0.5039 0.2347 0.2528; 0.4865 0.2419 0.7536; 0.5177 0.5028 0.9887; 0.4906 0.7401 0.2297; 0.7414 0.0093 0.7466; 0.7680 0.2433 0.0020; 0.7712 0.2507 0.4965; 0.7683 0.7339 0.9936", "Zr": "0.9831 0.2492 0.2472; 0.0084 0.5070 0.0083; 0.9844 0.7382 0.7498; 0.2372 0.0129 0.2483; 0.2363 0.0013 0.7360; 0.2584 0.2250 0.9822; 0.2260 0.4883 0.7684; 0.2610 0.7371 0.9920; 0.5173 0.0120 0.0012; 0.5277 0.0263 0.5053; 0.5100 0.7677 0.7717; 0.7453 0.0064 0.2485; 0.7291 0.5126 0.2525; 0.7335 0.5070 0.7473; 0.7597 0.7409 0.4967", "O": "0.1466 0.1583 0.1292; 0.1195 0.1557 0.3734; 0.1308 0.1362 0.6192; 0.1297 0.1460 0.8573; 0.0589 0.4125 0.1790; 0.1743 0.4082 0.4594; 0.0619 0.4032 0.6926; 0.1856 0.4077 0.9489; 0.1211 0.6696 0.1201; 0.1005 0.6554 0.3922; 0.1541 0.6247 0.6339; 0.1109 0.6304 0.8772; 0.0723 0.9151 0.2204; 0.1952 0.9323 0.4346; 0.0837 0.8824 0.6443; 0.1863 0.8862 0.8896; 0.3898 0.1388 0.1210; 0.3867 0.0835 0.3719; 0.3839 0.1165 0.6225; 0.3695 0.0936 0.8700; 0.3901 0.3354 0.3723; 0.3290 0.3540 0.6613; 0.4197 0.3423 0.9195; 0.3918 0.6158 0.1046; 0.3690 0.6954 0.3912; 0.3718 0.6118 0.8418; 0.3240 0.8574 0.1632; 0.3452 0.8329 0.6568; 0.4323 0.8428 0.9347; 0.6404 0.1358 0.1238; 0.6279 0.1472 0.3762; 0.6370 0.1527 0.6230; 0.6133 0.1439 0.8770; 0.5465 0.4043 0.1644; 0.6736 0.3975 0.4130; 0.5722 0.4058 0.7019; 0.6827 0.4067 0.9326; 0.6320 0.6389 0.1186; 0.6173 0.6566 0.3614; 0.6321 0.6544 0.6332; 0.6212 0.6393 0.8784; 0.5728 0.9086 0.1741; 0.6607 0.9040 0.4234; 0.5725 0.9255 0.6743; 0.6683 0.8949 0.9075; 0.8768 0.1211 0.1358; 0.8678 0.1101 0.3789; 0.8883 0.1026 0.6234; 0.8548 0.1152 0.8688; 0.8109 0.3509 0.1734; 0.9298 0.3473 0.4262; 0.8203 0.3427 0.6713; 0.9366 0.3344 0.9309; 0.8781 0.6116 0.1257; 0.8614 0.6065 0.3754; 0.8862 0.6092 0.6250; 0.8637 0.5929 0.8766; 0.8255 0.8501 0.1579; 0.9161 0.8521 0.4188; 0.8197 0.8475 0.6667; 0.9134 0.8280 0.9019"}}, "notes_on_the_results": {"doubts": ["The cell that is listed as tetragonal is so only on average. It has distorted with the cell's own period, and only 66% of the Hf and Zr that could have eight bonds keep them. An undistorted tetragonal phase would lie higher."]}, "run_times": ["one phase's search with PET-MAD, and its r²SCAN+rVV10 relaxations in our DFT code, 6 runs (93 atoms): 1,135 to 3,040 s each on 4 vCPUs (AMD EPYC).", "one phase's search with PET-MAD, and its r²SCAN+rVV10 relaxations in our DFT code, 14 runs (93 atoms): 1,057 to 6,765 s each on 8 vCPUs (AMD EPYC).", "tighter r²SCAN+rVV10 relaxations of the phases in our DFT code, 12 runs (93 atoms): 55 to 445 s each on 8 vCPUs (AMD EPYC, Intel Xeon).", "r²SCAN+rVV10 single points in our DFT code, with a search for lower electronic states and Bader charges (93 atoms): 502 s on 16 vCPUs (AMD EPYC).", "the phases, bands and saddle relaxed again in r²SCAN, in our DFT code, with steps from PET-MAD (93 atoms): 250 s on 8 vCPUs (AMD EPYC).", "tighter r²SCAN relaxations of the phases in our DFT code (93 atoms): 464 s on 8 vCPUs (Intel Xeon).", "r²SCAN single points in our DFT code, with a search for lower electronic states (93 atoms): 164 s on 16 vCPUs (AMD EPYC).", "the phases, bands and saddle relaxed again in PBEsol, in our DFT code, with steps from PET-MAD (93 atoms): 177 s on 8 vCPUs (AMD EPYC).", "tighter PBEsol relaxations of the phases in our DFT code (93 atoms): 197 s on 8 vCPUs (Intel Xeon).", "PBEsol single points in our DFT code, with a search for lower electronic states (93 atoms): 62 s on 16 vCPUs (AMD EPYC).", "the phases, bands and saddle relaxed again in LDA, in our DFT code, with steps from PET-MAD (93 atoms): 186 s on 8 vCPUs (AMD EPYC).", "tighter LDA relaxations of the phases in our DFT code (93 atoms): 326 s on 8 vCPUs (Intel Xeon).", "LDA single points in our DFT code, with a search for lower electronic states (93 atoms): 35 s on 16 vCPUs (AMD EPYC).", "HSE06 single points in our DFT code, with a search for lower electronic states (93 atoms): 45 s on one H200.", "r²SCAN+rVV10 single points in our DFT code, with a search for lower electronic states, 2 runs (93 atoms): 84 to 86 s each on 16 vCPUs (AMD EPYC)."]}